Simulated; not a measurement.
{"formula": "AgZn2AlTe4", "space_group": "I-42m", "property": "point defect", "of": {"defect": "Al on Zn's site"}, "method": {"name": "r²SCAN+rVV10 supercell at one k-point, searched from several starting structures in PBEsol, corrected for its size, and set against HSE06's band edges", "program": "VASP 6.6.1, with our DFT code for the band edges and the permittivity, and pydefect 0.10.1 for the correction", "known_error": "This sort of defect wasn't checked systematically, but donors' levels deeper than 0.1 eV were 0.4 eV from measured ones on average, and anion vacancies' 0.6 eV; formation energies were 0.5 eV off for Schottky and Frenkel pairs, nearly all in halides, and a like calculation of neutral oxygen vacancies was 0.8 eV off."}, "notes": ["Charges from +1 to −1 were calculated, in a supercell of 48 atoms whose images lie 11.5 Å apart. There, at one mean-value k-point, away from Γ, VASP relaxed nine defect structures with PBEsol, and then, with r²SCAN+rVV10, the best at each charge that the defect held. A relaxation stops, often at its first step in the second functional, once it is predicted to gain under 4 meV more in the first or 8 meV in the second, and that gain is counted. One that runs out of steps may have up to 50 meV left. The size correction (after Kumagai and Oba) uses a static permittivity of 10.0 to 10.1 by axis.", "The remaining notes are on the crystal's structure and ground state.", "r²SCAN+rVV10 puts Cu's and Ag's filled d levels too high, so such a compound's gap is typically 0.6 to 1.1 eV too narrow, and can close.", "With spin–orbit coupling a gap in r²SCAN+rVV10 is usually too narrow, so it needn't be nearer the real one than the gap without."], "caution": "Some of these results are doubtful; see the notes after them.", "values": {"host_band_gap_eV": 2.08, "stable_charges": [1, -1], "transition_levels": [{"charges": "+1/-1", "above_valence_band_eV": 1.93, "below_conduction_band_eV": 0.15}], "formation_energy_with_fermi_level_at_valence_band_top_eV": {"+1": -0.49, "-1": 3.36}, "formation_energy_with_fermi_level_in_mid_gap_eV": 0.54, "growth_for_these_energies": {"favours_the_defect": "most", "chemical_potentials_from_elements_at_0_K_eV": {"Al": -0.82, "Zn": -0.68}, "in_equilibrium_with": ["the phases into which the crystal would decompose, in its place", "elemental Ag", "solid ZnAl₂Te₄ from the Materials Project"]}, "opposite_growth": {"chemical_potentials_from_elements_at_0_K_eV": {"Al": -1.47, "Zn": -1.07}, "in_equilibrium_with": ["the phases into which the crystal would decompose, in its place", "elemental Te", "solid ZnTe from the Materials Project", "solid Ag₂Te from the Materials Project"], "adds_to_formation_energy_eV": 0.26}}, "structure": {"cell": {"a": 6.202, "c": 12.129}, "sites": [["Ag", "2a", 0, 0, 0], ["Zn", "4d", 0, 0.5, 0.25], ["Al", "2b", 0, 0, 0.5], ["Te", "8i", 0.2406, 0.2406, 0.3719]], "relaxed_in": "r²SCAN+rVV10", "starting_structure": "a calculated one, made by putting other elements into a structure from the Materials Project or the Crystallography Open Database and relaxing it with the learned potential PET-OMat"}, "ground_state": {"method": "r²SCAN+rVV10", "program": "our DFT code", "energy_above_hull_meV_per_atom": 5, "magnetic_order": "none"}, "notes_on_the_results": {"notes": ["Aligned by the mean electrostatic potential, HSE06's valence-band top lies 0.29 eV below r²SCAN+rVV10's, and its conduction-band bottom 0.18 eV above r²SCAN+rVV10's, whose gap is 1.61 eV with the supercell's settings. These values leave out spin–orbit coupling, which narrows the ground state's gap by 0.22 eV. Unless it is said below, a deep level stays put while those edges move, so its depth changes by that edge's shift.", "The level (+1/−1) takes more than one electron at once (negative U), and there the charge 0 lies 0.13 eV higher by a hydrogen-like estimate.", "At a charge of +1, it has 4 Te at 2.66 Å, where Zn had 4 Te at 2.65 Å. At a charge of −1, it has 1 Ag at 2.74 Å, 3 Te at 2.76 to 2.87 Å, 1 Al at 2.80 Å and 1 Zn at 3.09 Å, where Zn had 4 Te at 2.65 Å (of which 1 Te is now 4.46 Å away), and lies 2.0 Å off the site.", "These energies put the crystal 5 meV per atom above its competing phases of other formulas, which is within the functional's error, so it is taken as level with them, which narrows the chemical potentials' range or fixes them.", "With the Fermi level less than 0.49 eV above the valence-band top its energy is below zero, so it would form until it had pushed the Fermi level back.", "At a charge of −1 it has moved so far that it is really an interstitial beside a vacancy. Only the nearest neighbours are listed, so longer bonds may be left out."]}, "run_times": {"this_property": ["Our DFT code, r²SCAN single point, 2 runs (8 atoms): 8 s (36 k-points) and 14 s (200 k-points) on 4 vCPUs (Intel Xeon 6975P-C).", "Our DFT code, r²SCAN single point with band energies, 3 runs (8 atoms): from 8 s (36 k-points, bands at 13 k-points) to 22 s (36 k-points, bands at 49 k-points) on 4 vCPUs, summing to 38 s.", "Our DFT code, HSE06 single point with band energies (8 atoms, 75 k-points, bands at 2 k-points): 61 s on 16 vCPUs (Intel Xeon).", "Our DFT code, r²SCAN DFPT Γ-point phonons, permittivity and Born charges with their ground state (8 atoms, 75 k-points, 7×7×7 k-mesh for the density and further k-points of its own for the field's response): 3.4 min on 4 vCPUs (Intel Xeon 6975P-C).", "pydefect, finite-size charge corrections, 15 runs: 2 to 5 s each on 4 vCPUs, summing to 42 s.", "Its runs, timed or not, include those on the perfect crystal, and any on an element, but not those behind its hull of competing phases."]}}